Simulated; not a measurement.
{"formula": "Eu3TiO6", "space_group": "Cmc2_1", "property": "orbital make-up of the electronic states", "method": {"name": "r²SCAN, with Löwdin's projections of the states", "program": "our DFT code", "known_error": "In our tests on 61 crystals, our DFT code and VASP agreed within 0.05 eV on a centre and 1 point on a share nine times in ten, but another choice of orbitals often changes a share by 10 to 60% of itself, and typically moves a centre by 0.1 eV, or by 0.3 for an early metal's d and 0.7 for a metal's p."}, "notes": ["Our DFT code projects the states on free atoms' orbitals, made orthogonal by Löwdin's method, and our own script averages over energy, so counts and shares are approximate.", "A shell's centre is the mean energy of the middle 80% of its filled states, over all its element's atoms, and its marks are the means around their 10% and 90% points. Its count includes its share of the bonds, so a formally empty shell has one too.", "What a shell has below the lowest energy that is counted, as in the 2s bands of N, O and F, is left out, so its count can be short.", "Energies are from the Fermi level, and states are counted down to −12 eV. A shell may have gaps between its marks, so its centre is a mean and needn't be a level. Weight in a distant band can pull a mark far out, and the centre too.", "Densities of states are of both spins, and are converged to about 5%, except beside narrow peaks and in dips. Those at the Fermi level are averaged over about 0.1 eV, so beside a steep edge they take in its tail.", "The rest of the states lies in shells that aren't named, such as most elements' outer s, or in no orbital, as between the atoms. Most metals' empty p shells aren't projected on, so their neighbours' counts and shares take in part of that weight.", "The d shell of Eu is wide enough to take in part of the neighbours' states, so its weight in the filled states and at the Fermi level can be too high.", "These states are calculated without spin–orbit coupling, which would split Eu 4f.", "The remaining notes are on the crystal's structure and ground state.", "r²SCAN can make the volume of a compound of divalent Eu 5% too small. It also binds trivalent Eu too weakly, by about 0.6 eV for each Eu atom beyond its usual error, in our test against measurement.", "r²SCAN can choose the wrong magnetic order in a metal."], "caution": "The crystal's structure or ground state is in some doubt; see the notes after the results.", "structure": {"cell": {"a": 9.162, "b": 11.585, "c": 5.614}, "sites": [["Eu", "4a", 0, 0.101, 0], ["Eu", "8b", 0.1958, 0.3973, 0.032], ["Ti", "4a", 0, 0.3059, 0.5712], ["O", "4a", 0, 0.2885, 0.2439], ["O", "4a", 0, 0.4528, 0.6884], ["O", "8b", 0.151, 0.2403, 0.7293], ["O", "8b", 0.1598, 0.013, 0.268]], "relaxed_in": "r²SCAN", "starting_structure": "a guess, made by putting other elements into another crystal's structure, and relaxing or resizing it with learned potentials"}, "values": {"filled_shells": {"Eu 5d": {"electrons_per_atom": 1.1, "centre_eV": -4.09, "lower_mark_eV": -5.2, "upper_mark_eV": -2.8}, "Eu 4f": {"electrons_per_atom": 6.4, "centre_eV": -0.93, "lower_mark_eV": -1.7, "upper_mark_eV": -0.5}, "Ti 3d": {"electrons_per_atom": 2.1, "centre_eV": -4.77, "lower_mark_eV": -5.3, "upper_mark_eV": -3.6}, "O 2p": {"electrons_per_atom": 4.8, "centre_eV": -3.84, "lower_mark_eV": -5.1, "upper_mark_eV": -2.7}}, "states_at_the_fermi_level_per_eV_per_atom": 1.02, "mean_states_per_eV_per_atom_in_ranges_from_the_fermi_level": {"−1.5 to 0 eV": 1.26, "−0.3 to 0 eV": 0.34, "0 to 0.3 eV": 0.66, "0 to 1.5 eV": 0.13}, "shares_at_the_fermi_level_percent": {"Eu 4f": 92, "O 2p": 5, "Eu 5d": 1, "the rest": 1}, "states_at_the_fermi_level_per_eV_per_atom_of_its_element": {"Eu 5d": 0.045, "Eu 4f": 3.14, "Ti 3d": 0.035, "O 2p": 0.084}}, "ground_state": {"method": "r²SCAN", "program": "our DFT code", "energy_above_hull_meV_per_atom": 0, "magnetic_order": "ferromagnetic", "kind_of_order_is_decided_in_this_method": false}, "notes_on_the_results": {"notes": ["Within 1.5 eV of the Fermi level the density of states, per eV and atom and averaged over about 0.1 eV, is highest (3.17) at −0.75 eV. It stays above half of that from −0.88 to −0.58 eV. Within 1.5 eV of the Fermi level it is lowest (0.000) at +1.30 eV.", "The remaining notes are on the crystal's structure and ground state.", "Its Eu has a moment of about 6 μB, which marks it as trivalent, or nearly so. The real trivalent ion has no moment in its ground state, since its orbital moment, which is left out here, cancels its spin. r²SCAN also puts its one empty majority-spin 4f level at or just above the Fermi level, which closes any real gap or makes it far too narrow.", "The magnetic order is undecided, since the lowest states are too close to rank with confidence.", "r²SCAN puts europium's filled 4f states too high, which often closes a gap, and then makes its magnetic order unreliable. In that functional the crystal's electrons nearly fill whole bands, so the real one may well be a semiconductor."]}, "run_times": {"this_property": ["Our DFT code, r²SCAN single point with density of states (20 atoms, 175 k-points, 972-point k-mesh for the density of states, spin-polarised): 3.9 min on 16 vCPUs (AMD EPYC)."]}}